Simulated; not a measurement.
{"formula": "BaV2O6", "space_group": "P-31m", "property": "elastic stiffness", "method": {"name": "r²SCAN, from the stresses under strains of about 1% with the atoms relaxed, at 0 K", "program": "dft", "known_error": "In our tests of r²SCAN on semiconductors and insulators without moments, the bulk modulus was typically 6% from the measured one (167 crystals), and the shear modulus 4%, mostly too high (57)."}, "notes": ["The constants are the independent ones, in Voigt's notation, with x along a and y in the plane of a and b.", "The first three moduli are a polycrystal's, as Hill's means of Reuss's and Voigt's bounds, and they give the sound speeds and the Debye temperature. The hydrostatic bulk modulus is a single crystal's, in the limit of zero pressure. The minimum conductivity is Cahill's estimate of what vibrations alone would carry in the same solid fully disordered, at high temperature, and isn't the crystal's.", "An elastically stable crystal can still have unstable vibrations.", "The remaining notes are on the crystal's structure and ground state.", "The gap in r²SCAN is typically 20 to 30% too narrow, by our tests."], "caution": "Some of these results are doubtful; see the notes after them.", "values": {"bulk_modulus_GPa": 98.6, "shear_modulus_GPa": 30.4, "young_modulus_GPa": 82.6, "poisson_ratio": 0.36, "elastically_stable": true, "elastic_constants_GPa": {"C11": 226, "C12": 134, "C13": 47.3, "C33": 99.9, "C44": 26.9, "C15": 25.2}, "density_g_per_cm3": 4.54, "hydrostatic_bulk_modulus_GPa": 85.0, "bulk_modulus_bounds_GPa": [85.0, 112], "shear_modulus_bounds_GPa": [19.1, 41.6], "universal_anisotropy_index": 6.2, "bulk_over_shear_modulus": 3.25, "young_moduli_along_x_y_z_GPa": [79.1, 79.1, 87.5], "linear_compressibilities_along_x_y_z_per_TPa": [1.67, 1.67, 8.43], "longitudinal_sound_speed_km_per_s": 5.53, "transverse_sound_speed_km_per_s": 2.59, "mean_sound_speed_km_per_s": 2.91, "debye_temperature_K": 363, "minimum_lattice_thermal_conductivity_W_per_m_K": 1.0}, "measured": ["Measured on BaV2O6 (C222): bulk modulus 50 GPa (powder X-ray diffraction in a diamond anvil cell below 4 GPa)."], "structure": {"cell": {"a": 5.025, "c": 5.607}, "sites": [["Ba", "1a", 0, 0, 0], ["V", "2d", "1/3", "2/3", 0.5], ["O", "6k", 0.4213, 0, 0.3037]], "relaxed_in": "r²SCAN", "starting_structure": "a calculated one from the Alexandria database"}, "ground_state": {"method": "r²SCAN", "program": "dft", "energy_above_hull_meV_per_atom": 94, "magnetic_order": "none"}, "notes_on_the_results": {"notes": ["The crystal is so anisotropic that its polycrystal's shear modulus, and what follows from that, is only a rough guide.", "The remaining notes are on the crystal's structure and ground state.", "The crystal lies 94 meV per atom above another structure of this formula, one from the Materials Project in space group C222."]}, "run_times": {"this_property": ["r²SCAN relaxation in a fixed cell for the elastic constants, 4 runs (9 atoms, 180 k-points, 5 steps): 9 to 16 s each on 16 vCPUs (AMD EPYC), summing to 45 s.", "r²SCAN relaxation in a fixed cell for the elastic constants (9 atoms, 180 k-points, 4 steps): 17 s on 4 vCPUs (AMD EPYC).", "Together these used 13 vCPU-minutes."]}}